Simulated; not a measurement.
{"series": "A film of a tetragonal (P4mm) perovskite-type crystal (001), 16 cation planes thick, ending in BO₂ below and AO above, at the polar bulk's lattice, between Ag(001) electrodes", "what_changes": "the film", "about": "These values are gathered from the members' own records, and the series may have further members that aren't given here. A pair of members is compared in the methods that have both. The methods disagree on it if two put it in opposite orders, each by more than any stated margin, and it's otherwise too close to tell if one is within that margin. Signs are counted likewise. A percentage is null where the mean size is within the margin. Agreement between methods doesn't show that they're right.", "quantities": [{"quantity": "the electron barrier at the top electrode, with the polarisation pointing towards it, with HSE06's band edges, in eV", "methods_and_checks": ["Each is a shorted, periodic stack at 0 K, relaxed in r²SCAN+rVV10 in VASP from one domain, with interfaces that the learned potential PET-MAD proposed. The other methods are single points on that structure. The electrodes are strained onto the film, by amounts and in cells that can differ between members. An alloy is one ordered arrangement. A stack with an electrode of pure Fe, Co or Ni has collinear spin, and any other has no spin, even if it's magnetic. A barrier is the distance from the Fermi level to the film's band edge, extrapolated to its outermost cations along the straight line of the electrostatic potential at its middle's atoms, whose slope is the field. In a polar (001) fluorite that line is fitted with a tail from each face, which falls to 31% a plane, so its field is the one that the middle would have without the faces' distortions. The values with HSE06's edges are r²SCAN+rVV10's, moved by HSE06's shift of the edge in the film's bulk, so for one bulk their changes are r²SCAN+rVV10's own. These ideal interfaces miss our marks against measured ones, which are rough, oxidised and full of defects. Our 52 barriers with HSE06's edges are a mean of 0.6 eV (28%) off, counting three that we couldn't calculate as wholly wrong, and their changes between electrodes 0.47 eV (94%), with 71% of signs right. In GaN the Fermi level always came out too near the valence band, by up to 1.2 eV. In our own tests, HSE06 in the whole stack differed from its edges alone by a mean of 0.15 eV, and by up to 0.7 (25%). An electrode twice as thick moved two stacks' barriers by up to 0.07 eV (3%), and Quantum ESPRESSO matched VASP's PBEsol barriers to a mean of 0.01 eV (under 1%). Faces of nearly the same energy can have very different barriers, and the search can miss a lower one. Between HfO₂, Hf₀.₅Zr₀.₅O₂ and ZrO₂ on one electrode, beyond the usual shift between those films, 30% of the barriers differed by over 0.25 eV (14% of their mean), and the worst by 2.5 eV, which can reverse the change on switching. So such a difference may come from the face that was found, and not from the film or electrode."]}, {"quantity": "the electron barrier at the top electrode, with the polarisation pointing towards it, in eV", "methods_and_checks": ["Each is a shorted, periodic stack at 0 K, relaxed in r²SCAN+rVV10 in VASP from one domain, with interfaces that the learned potential PET-MAD proposed. The other methods are single points on that structure. The electrodes are strained onto the film, by amounts and in cells that can differ between members. An alloy is one ordered arrangement. A stack with an electrode of pure Fe, Co or Ni has collinear spin, and any other has no spin, even if it's magnetic. A barrier is the distance from the Fermi level to the film's band edge, extrapolated to its outermost cations along the straight line of the electrostatic potential at its middle's atoms, whose slope is the field. In a polar (001) fluorite that line is fitted with a tail from each face, which falls to 31% a plane, so its field is the one that the middle would have without the faces' distortions. These ideal interfaces miss our marks against measured ones, which are rough, oxidised and full of defects. Our 52 barriers with HSE06's edges are a mean of 0.6 eV (28%) off, counting three that we couldn't calculate as wholly wrong, and their changes between electrodes 0.47 eV (94%), with 71% of signs right. In GaN the Fermi level always came out too near the valence band, by up to 1.2 eV. In our own tests, HSE06 in the whole stack differed from its edges alone by a mean of 0.15 eV, and by up to 0.7 (25%). An electrode twice as thick moved two stacks' barriers by up to 0.07 eV (3%), and Quantum ESPRESSO matched VASP's PBEsol barriers to a mean of 0.01 eV (under 1%). Faces of nearly the same energy can have very different barriers, and the search can miss a lower one. Between HfO₂, Hf₀.₅Zr₀.₅O₂ and ZrO₂ on one electrode, beyond the usual shift between those films, 30% of the barriers differed by over 0.25 eV (14% of their mean), and the worst by 2.5 eV, which can reverse the change on switching. So such a difference may come from the face that was found, and not from the film or electrode."]}, {"quantity": "the upward polarisation in the film's middle, as a share of the bulk's at the same strain, after relaxing from the upward state", "methods_and_checks": ["Each is a shorted, periodic stack at 0 K, relaxed in r²SCAN+rVV10 in VASP from one domain, with interfaces that the learned potential PET-MAD proposed. The other methods are single points on that structure. The electrodes are strained onto the film, by amounts and in cells that can differ between members. An alloy is one ordered arrangement. A stack with an electrode of pure Fe, Co or Ni has collinear spin, and any other has no spin, even if it's magnetic. The barriers' changes on switching also miss our mark. Eight are a mean of 0.7 eV (130%) from measured ones, which is worse than guessing no change. SrRuO₃'s screening length on BaTiO₃ is 2.1 and 3.4 times two measured ones. An electrode twice as thick moved two stacks' changes by 0.05 eV (14 and 10%). Faces of nearly the same energy can have very different barriers, and the search can miss a lower one. Between HfO₂, Hf₀.₅Zr₀.₅O₂ and ZrO₂ on one electrode, beyond the usual shift between those films, 30% of the barriers differed by over 0.25 eV (14% of their mean), and the worst by 2.5 eV, which can reverse the change on switching. So such a difference may come from the face that was found, and not from the film or electrode."], "members": [{"member": "BaTiO₃", "note": "Its cell has 16 Å², with an electrode strained by up to 3%. Polarised downwards: Its polarisation reversed. It has doubts on the k-mesh. ", "r²SCAN+rVV10": 0.99}, {"member": "KNbO₃", "note": "Its cell has 16 Å², with an electrode strained by up to 3%. Polarised downwards: Its polarisation reversed. It has doubts on the k-mesh. ", "r²SCAN+rVV10": 1.2}, {"member": "PbTiO₃", "note": "Its cell has 15 Å², with an electrode strained by up to 5%. Polarised downwards: Its polarisation reversed. The film is reconstructed at both faces, which can move a barrier by several tenths of an eV. It has doubts on the k-mesh and carriers that may spill into the film in r²SCAN+rVV10.", "r²SCAN+rVV10": 0.84}, {"member": "PbZr₀.₅Ti₀.₅O₃", "note": "Its cell has 32 Å², with an electrode strained by up to 2%. Symmetry holds its faces, which may be at a saddle point. It has doubts on the k-mesh and a band edge that may pin a lower method. ", "r²SCAN+rVV10": 0.94}]}, {"quantity": "the downward polarisation in the film's middle, as a share of the bulk's at the same strain, after relaxing from the downward state", "methods_and_checks": ["Each is a shorted, periodic stack at 0 K, relaxed in r²SCAN+rVV10 in VASP from one domain, with interfaces that the learned potential PET-MAD proposed. The other methods are single points on that structure. The electrodes are strained onto the film, by amounts and in cells that can differ between members. An alloy is one ordered arrangement. A stack with an electrode of pure Fe, Co or Ni has collinear spin, and any other has no spin, even if it's magnetic. The barriers' changes on switching also miss our mark. Eight are a mean of 0.7 eV (130%) from measured ones, which is worse than guessing no change. SrRuO₃'s screening length on BaTiO₃ is 2.1 and 3.4 times two measured ones. An electrode twice as thick moved two stacks' changes by 0.05 eV (14 and 10%). Faces of nearly the same energy can have very different barriers, and the search can miss a lower one. Between HfO₂, Hf₀.₅Zr₀.₅O₂ and ZrO₂ on one electrode, beyond the usual shift between those films, 30% of the barriers differed by over 0.25 eV (14% of their mean), and the worst by 2.5 eV, which can reverse the change on switching. So such a difference may come from the face that was found, and not from the film or electrode."], "members": [{"member": "BaTiO₃", "note": "Its cell has 16 Å², with an electrode strained by up to 3%. Polarised downwards: Its polarisation reversed. It has doubts on the k-mesh. ", "r²SCAN+rVV10": -0.99}, {"member": "KNbO₃", "note": "Its cell has 16 Å², with an electrode strained by up to 3%. Polarised downwards: Its polarisation reversed. It has doubts on the k-mesh. ", "r²SCAN+rVV10": -1.2}, {"member": "PbTiO₃", "note": "Its cell has 15 Å², with an electrode strained by up to 5%. Polarised downwards: Its polarisation reversed. The film is reconstructed at both faces, which can move a barrier by several tenths of an eV. It has doubts on the k-mesh and carriers that may spill into the film in r²SCAN+rVV10.", "r²SCAN+rVV10": -0.81}, {"member": "PbZr₀.₅Ti₀.₅O₃", "note": "Its cell has 32 Å², with an electrode strained by up to 2%. Symmetry holds its faces, which may be at a saddle point. It has doubts on the k-mesh and a band edge that may pin a lower method. ", "r²SCAN+rVV10": 0.89}]}]}